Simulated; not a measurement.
{"formula": "GaN", "space_group": "P6_3mc", "property": "relaxed structure and ground state", "method": {"name": "PBEsol", "program": "VASP 6.6.1", "in_general": "The crystal is relaxed with density functional theory in VASP, a plane-wave PAW code, using PBEsol, a GGA functional, with spin. DFT starts from a learned potential's guess (PET-MAD or PET-OMat) where that lies near the starting structure, and from the starting structure too where the guess goes far. A few collinear magnetic orders are tried wherever a moment survives, and the relaxation keeps the starting symmetry unless such an order lowers it. All this is at 0 K, for perfectly ordered crystals, without zero-point energy, spin–orbit coupling, a Hubbard U or long-range dispersion forces. VASP gives the energies, forces and stresses, and our own optimiser moves the atoms and the cell, with the stress corrected for the finite cutoff."}, "structure": {"cell": {"a": 3.187, "c": 5.191}, "sites": [["Ga", "2b", "1/3", "2/3", 0], ["N", "2b", "1/3", "2/3", 0.3766]], "relaxed_in": "PBEsol", "starting_structure": "a calculated one from the Materials Project", "before_relaxation": {"space_group": "P6_3mc", "cell": {"a": 3.189, "c": 5.192}, "sites": [["Ga", "2b", "1/3", "2/3", 0], ["N", "2b", "1/3", "2/3", 0.3768]]}}, "values": {"volume_Å3_per_atom": 11.41, "density_g_per_cm3": 6.09, "formation_energy_eV_per_atom": -0.587, "band_gap_eV": 1.86, "least_direct_gap_eV": 1.86, "magnetic_order": "none"}, "notes_on_the_results": {"notes": ["Relaxed GaN: space group P6_3mc, 4 atoms in the primitive cell, 11.41 Å³ per atom, 6.09 g/cm³", "Neighbours: Ga has 4 N (3 at 1.95 and 1 at 1.96 Å) [GaN₄ tetrahedron]. N has 4 Ga (3 at 1.95 and 1 at 1.96 Å). The shortest Ga–Ga distance is 3.18 Å.", "Formation energy: −0.587 eV per atom, from α-Ga (space group Cmce) and N₂ molecules.", "Magnetism: no moments survive from a start with parallel spins.", "Band gap (PBEsol): 1.86 eV, direct, at Γ."]}, "run_times": {"this_calculation": ["VASP, PBEsol single point, 2 runs (4 atoms): 10 s (600 k-points) and 12 s (144 k-points, spin-polarised, light settings) on 16 vCPUs.", "The learned potential PET-OMat, finite-difference Hessian to precondition DFT's relaxation (4 atoms): 7 s on 4 vCPUs (Intel Xeon).", "VASP, PBEsol relaxation (4 atoms, 144 k-points, 3 steps): 20 s on 16 vCPUs (Intel Xeon).", "VASP, PBEsol single point with band energies (4 atoms, 245 k-points, bands at 128 k-points): 12 s on 16 vCPUs (AMD EPYC).", "Together these used 15 vCPU-minutes."]}}